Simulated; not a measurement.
{"material": "amorphous Zn₆₂Sn₃₈ oxide", "family": "amorphous oxide semiconductors", "design": {"base": "Zn", "second": "Sn", "second_percent": 38, "third": null, "third_percent": 0, "fourth": null, "fourth_percent": 0}, "nominal_atomic_percent": {"O": 57.98, "Sn": 15.97, "Zn": 26.05}, "method": "The learned potential PET-MAD-S 1.6 cooled 6 melts of about 100 atoms (starting temperature 3200 to 3400 K) at 70 to 670 K/ps, with its pressure corrected to DFT's, to 45% of their starting temperature, and then to 300 K in a few ps. r²SCAN+rVV10 then relaxed each glass's atoms and volume at 0 K. Springs kept the hot anions from pairing. So fast a quench leaves more disorder than a real glass has, and the composition may really crystallise or unmix. VASP then calculated the cells in r²SCAN+rVV10 at one k-point, without spin. A cell counts as relaxed if no force is over 0.15 eV/Å. A learned potential proposes how the ions follow a strain or a field, and directions in which it slides are pinned. That can leave one cell's modulus a fifth too high. The moduli are Voigt's averages, an upper bound. Neighbours are counted within 1.32 times the cation's usual distance to its three nearest anions, and their means are over the cations. The mean bond length averages each kind of bond's median. The formation energy is from the elements' crystals and molecules, whose runs had their own cutoff and k-meshes, with no correction. The electrons' responses are plain r²SCAN's. ε∞ is from our DFT code, by perturbation theory on a 3×3×3 mesh, with the cells as VASP had relaxed them. The ions' part of κ is VASP's, with Born charges from a finite field at one k-point. The spectrum is VASP's, of independent electrons on a 3×3×3 mesh, with the empty bands raised by HSE06's shift. Tauc's line is fitted where α is 30,000 to 200,000 per cm, and no gap is given where it ends well below the cells' lowest transitions. The index is at 633 nm, from our DFT code's ε∞, with that spectrum's dispersion.", "check_against_measurements": {"summary": "Against measurements on dense films and bulk glasses of oxides and oxynitrides, this method's mean error, and its root-mean-square error in a change, were: density 1% low and 5% (45 cases); Young's modulus 18% low and 21% (29 cases); index 1% high and 3% (34 cases); dielectric constant κ 3% low and 37% (76 cases); Tauc gap 13% low and 23% (31 cases, and 1 with no value). Over amorphous materials of all sorts, they were 1% high and 2% for 50 bond lengths, and 1% high and 13% for 53 coordination numbers. No formation energy or thermal conductivity was compared. Those cases had ε∞ from VASP's finite field at one k-point, so the index and κ with our DFT code's ε∞ haven't been compared with measurements.", "properties": {"density": {"bar": "met", "least_change_taken_as_resolved": "12%"}, "Young's modulus": {"bar": "missed, with an error in a change of 21% (23% among films), against a bar of 11% and 64% for predicting no change", "least_change_taken_as_resolved": "26%"}, "refractive index": {"bar": "missed, with an error in a change of 4.1% among films, against a bar of 3.5% and 19% for predicting no change", "least_change_taken_as_resolved": "7%"}, "dielectric constant κ": {"bar": "missed, with an error in a change of 37% (45% among films), against a bar of 15% and 90% for predicting no change", "least_change_taken_as_resolved": "57%"}, "mean bond length": {"bar": "missed, with an error in a change of 2.7% among films, against a bar of 2% and 22% for predicting no change", "least_change_taken_as_resolved": "4%"}, "mean coordination number": {"bar": "missed, with an error in a change of 13% (15% among films), against a bar of 10% and 69% for predicting no change", "least_change_taken_as_resolved": "17%"}}}, "density_g_per_cm3": {"mean": 6.136, "standard_error": 0.04, "cells": 6}, "youngs_modulus_gpa": {"mean": 110.144, "standard_error": 4.805, "cells": 6}, "refractive_index": {"mean": 2.141, "standard_error": 0.013, "cells": 4}, "static_dielectric_constant": {"mean": 15.056, "standard_error": 0.464, "cells": 4}, "mean_coordination": {"mean": 4.901, "standard_error": 0.05, "cells": 6}, "mean_bond_length_angstrom": {"mean": 2.023, "standard_error": 0.003, "cells": 6}, "formation_energy_ev_per_atom": {"mean": -1.667, "standard_error": 0.005, "cells": 6}, "reuss_lower_bound_on_youngs_modulus_gpa": 100.035, "neighbours": {"O": {"Sn": {"number": 1.566, "median_distance_angstrom": 2.058}, "Zn": {"number": 1.983, "median_distance_angstrom": 1.996}}, "Sn": {"O": {"number": 5.677, "median_distance_angstrom": 2.058}}, "Zn": {"O": {"number": 4.423, "median_distance_angstrom": 1.996}}}, "notes_on_the_results": {"remarks": ["1 of the 6 melts showed Bragg peaks at first, and ended amorphous only when cooled again, faster.", "HSE06's highest filled and lowest empty levels at Γ, which may be a defect's, lie 2.47, 2.03, 1.87, 2.36 eV apart in the cells. It puts the six levels on each side of the gap 1.20 eV further apart, on average, than r²SCAN does.", "No Tauc gap is given, since the fitted line ends below the cells' lowest transitions.", "The cells' own indices are 2.124, 2.171, 2.155, 2.114, and those cells' mean density is 6.140 g/cm³."]}, "run_times": ["r²SCAN response to a field in our DFT code, 4 runs (100 atoms): 29 to 33 s each on one H100."]}